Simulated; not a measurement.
{"formula": "CeHTe", "space_group": "P6_3/mmc", "property": "magnetic ground state among collinear orders", "method": {"name": "r²SCAN", "program": "dft", "known_error": "On compounds of Ce, Yb and the actinides in our tests, it told rightly whether a magnet has a net moment or is an antiferromagnet in 29 of 41, and gave moments to 30 of 43 that have no magnetic order. Its competing phases and elements may have used any of our builds. Put on one zero, their energies agreed within 0.13 meV per atom in nine of ten, but about one magnetic run in fifty ended in another state."}, "notes": ["The moments are spins alone, and a site's is that within a sphere whose radius is about 0.4 of its atom's shortest bond.", "The values with spin–orbit coupling rest on a further run, with no atom moved and the spins started along c. All the others leave it out. A small change in Ce's spin doesn't show that the coupling matters little.", "r²SCAN leaves the 4f electron of trivalent Ce at the Fermi level, which can make an insulator a metal. A partly filled 4f shell has several states in r²SCAN, and a calculation can end in one that is up to 0.1 eV per atom above the lowest.", "Beside the open 4f shell of trivalent Ce, Eu or Yb, the gap in r²SCAN usually opens at the 4f levels, and was 4 to 8 times too narrow in our tests on five oxides.", "The moment on Ce is the spin alone, without the orbital moment, which opposes the spin and is usually larger."], "caution": "Some of these results are doubtful; see the notes after them.", "values": {"magnetic_order": "ferromagnetic", "kind_of_order_is_decided_in_this_method": false, "net_moment_μB_per_formula_unit": 1.0, "magnetisation_T": 0.17, "site_moments_μB": {"Ce": 0.95}, "with_spin_orbit": {"sizes_of_spin_moments_μB": {"Ce": 0.94}, "net_spin_moment_μB_per_formula_unit": 0.99}, "without_it_on_the_same_k_points": {"sizes_of_spin_moments_μB": {"Ce": 0.95}, "net_spin_moment_μB_per_formula_unit": 1.0}, "list_of_orders": [{"order": "parallel spins", "energy_meV_per_magnetic_atom": 0}, {"order": "spins opposed in 2/3 of the Ce–Ce pairs at 4.19 Å, 1/3 at 5.01 Å and 2/3 at 6.53 Å", "energy_meV_per_magnetic_atom": 0.2}, {"order": "spins opposed in 2/3 of the Ce–Ce pairs at 4.19 Å, 1/3 at 5.01 Å and all at 6.53 Å", "energy_meV_per_magnetic_atom": 0.2}, {"order": "spins opposed in none of the Ce–Ce pairs at 4.19 Å, half at 5.01 Å and half at 6.53 Å", "energy_meV_per_magnetic_atom": 0.3}]}, "structure": {"cell": {"a": 4.192, "c": 8.771}, "sites": [["Ce", "2c", "1/3", "2/3", 0.25], ["H", "2d", "1/3", "2/3", 0.75], ["Te", "2a", 0, 0, 0]], "relaxed_in": "r²SCAN", "starting_structure": "a guess, made by putting other elements into another crystal's structure, and relaxing or resizing it with learned potentials"}, "ground_state": {"method": "r²SCAN", "program": "dft", "energy_above_hull_meV_per_atom": 16}, "notes_on_the_results": {"notes": ["By their coarse meshes of k-points, the list's energies can be several meV off.", "The lowest orders that were compared lie within 1 meV per magnetic atom of each other, so in this method the crystal would order only below about 10 K, if at all, unless other pairs of spins couple more strongly.", "The crystal lies 16 meV per atom above another structure of this formula, one from Alexandria in space group P-6m2.", "The magnetic order is undecided, since the lowest states are too close to rank with confidence. One of them has opposed spins and no net moment, and the values are for another. The pairs that Te bridges at over 140° are Ce–Te–Ce at 6.53 Å (180°).", "This is the lowest state found from nine collinear starts. The list's distances and energies, per Ce, are from rougher runs with fewer k-points, on the structure relaxed from parallel spins. With the full k-points, and relaxed only where that promised a gain, the best other state of short period (spins opposed in 2/3 of the pairs at 4.19 Å, 1/3 at 5.01 Å and all at 6.53 Å) lies 0.2 meV per Ce higher. An order that turns over less often, as with two layers up and two down, or unevenly, as with one spin in four, lies closer to parallel spins, at +0.2 meV per Ce with the full k-points, but isn't counted as the best other state. The gap depends on the order: in r²SCAN and on the same k-points, another state, with opposed spins and no net moment, has a gap that is 0.24 eV wider. The list leaves out further states, from +0.5 up.", "The search for the ground state has two passes, and its times and messages cover both. That descent is used where it ends clearly lower. The competing phases had no such descent, so a magnetic one may have a lower state too, which would raise the crystal against it. Other runs, those with parallel spins too, may have ended in higher fillings of the orbitals with no warning, so the differences between the magnetic orders can be off either way.", "The filling of the orbitals can lower the symmetry, and so split sites and k-points that would be equivalent. The space group, polarity and names of k-points here are those of the structure with any slight distortion averaged out."]}}